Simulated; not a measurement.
{"formula": "Ca(OH)2", "space_group": "P-3m1", "property": "the electronic and static permittivities, Born charges and optical vibrations at Γ", "method": {"name": "the dielectric response, starting from the crystal as relaxed in PBE", "program": "our DFT code", "run_in": "PBE", "as_run": ["Our DFT code calculated the response to a field and the vibrations at Γ by perturbation theory in PBE, for the relaxed crystal."], "by_quantity": ["birefringence: PBE, of the electrons alone, at long wavelengths; in size", "refractive index: PBE, of the electrons alone, at long wavelengths"], "in_general": "Perturbation theory gives the electronic permittivity and, except in most magnets, the Born charges. Where it can't take the ground state's functional, another stands in. Harmonic vibrations give the ions' part. Against measurements, r²SCAN's electronic permittivity was typically 5% off (HSE06's 2%), at worst 31% high or 66% low, and the top frequency 3%. Across 120 crystals, r²SCAN's static permittivity was typically 4% off below 20, and 21% above. Our DFT code gives the electrons' response and force constants. A repeat uses VASP. Our own scripts take slopes where runs give only forces or Berry phases, impose symmetry and sum rules, find the modes, and apply Gonze and Lee's formulas."}, "notes": ["Our DFT code calculated the response to a field and the vibrations at Γ by perturbation theory in PBE, for the relaxed crystal."], "values": {"electronic_permittivity": 2.63, "static_permittivity": 8.2, "refractive_index": 1.622, "birefringence": 0.065, "lowest_optical_vibration_at_Γ_in_cm⁻¹": 235, "highest_vibration_at_Γ_without_the_longitudinal_shift_in_cm⁻¹": 3703, "highest_vibration_at_Γ_with_the_longitudinal_shift_in_cm⁻¹": 3713}, "structure": {"cell": {"a": 3.623, "c": 5.004}, "sites": [["Ca", "1a", 0, 0, 0], ["O", "2d", "1/3", "2/3", 0.2286], ["H", "2d", "1/3", "2/3", 0.4226]], "relaxed_in": "PBE", "starting_structure": "a measured one from the Crystallography Open Database"}, "notes_on_the_results": {"notes": ["Electronic permittivity ε∞, with the ions held: 2.70 in the plane of a and b and 2.49 along c, with a mean of 2.63. Well below the gap and above the vibrations, the mean gives a refractive index of 1.622, and the birefringence is 0.065, with the lower index for a field along c.", "Born charges in e, as means over directions: Ca +2.27 (principal values +1.99, +2.41 and +2.41), O −1.47 (principal values −1.58, −1.58 and −1.25), H +0.33.", "Static permittivity, with the ions free and the cell held: 10.2 in the plane of a and b and 4.15 along c, with a mean of 8.18. Of the 5.55 that the ions add to the mean, 3.80 comes from the vibration at 263 cm⁻¹ (kinetic energy 56% O and 44% Ca), 1.19 from that at 363 cm⁻¹ (97% H) and 0.55 from that at 339 cm⁻¹ (51% O and 46% Ca). The polar vibrations' mean frequency, weighted by what each adds and taken over inverse squares, is 284 cm⁻¹.", "Optical vibrations at Γ, without the longitudinal shift, in cm⁻¹: 235 (×2), 263* (×2), 339*, 348, 363* (×2), 660 (×2), 3684, 3703*. Those marked * are infrared-active. The lowest one's kinetic energy is 99% O, and the highest one's 94% H. With the field that a long polar wave brings, the highest frequency in any direction is 3713 cm⁻¹."]}, "run_times": {"this_calculation": ["Our DFT code, PBE DFPT Γ-point phonons, permittivity and Born charges with their ground state (5 atoms, 240 k-points): 9 s on 4 vCPUs (AMD EPYC)."]}}